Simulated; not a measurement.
{"material": "amorphous Sb₂₄Te₄₆Se₃₀", "family": "infrared chalcogenide glasses", "design": {"base": "Te", "second": "Se", "second_percent": 30, "third": "Sb", "third_percent": 24, "fourth": null, "fourth_percent": 0}, "nominal_atomic_percent": {"Sb": 24.0, "Se": 30.0, "Te": 46.0}, "method": "One cell of this glass. A learned potential (a NEP) made a melt of about 100 atoms at 1400 K. The DFT code then cooled it on r²SCAN+rVV10's own forces, from 1200 to 300 K at 14 K/ps under 0.3 GPa, at Γ, with large-core PAW datasets, a cutoff of 300 eV, a smearing of 0.15 eV, steps of 10 fs and a loose convergence of the electrons. It then relaxed the atoms and the volume at 0 K, with its usual datasets. One cell's values scatter about the glass's. The load was chosen to bring six trial glasses near their measured densities when a learned potential cooled them. So fast a quench leaves more disorder than a real glass has, and the composition may really crystallise or unmix. The DFT code calculated the cells in r²SCAN+rVV10 at Γ, without spin. A cell counts as relaxed if no force is over 0.15 eV/Å. A learned potential proposes how the ions follow a strain or a field, and directions in which it slides are pinned. That can leave one cell's modulus a fifth too high. The moduli are Voigt's averages, an upper bound. Neighbours are counted within 0.4 Å of the sum of their covalent radii but not across four-membered rings, and their means are over the atoms. The mean bond length averages each kind of bond's median. The formation energy is from the elements' crystals, in the same build and at the same cutoff but on their own k-meshes, with no correction. The electrons' responses are plain r²SCAN's. ε∞ and the Born charges are by perturbation theory, on a shifted 2×2×2 mesh. The spectrum is the DFT code's, of independent electrons on a 2×2×2 mesh, with the empty bands raised by HSE06's shift. Tauc's line is fitted where α is 100,000 to 400,000 per cm. The index is at 1550 nm, from that spectrum alone. The index leaves out the defects' absorption, below the Tauc gap or under 0.25 eV in r²SCAN. From that cut up to the foot of the range of Tauc's fit, or to 0.2 eV above the cut if that is higher, ε₂ is capped by a curve of Tauc's form, (1 − cut/E)², which is scaled to meet the spectrum there, so that ε₂ falls to zero with no step. That shape is a choice. The cut, and the share of ε₂ that the cap keeps, are the whole glass's. A nearly gapless cell's index can be a fifth from the others'. In plain r²SCAN this cell's gap is 0.70 eV at Γ, but 0.54 eV on the spectrum's mesh, so a gap at Γ overstates its band gap.", "check_against_measurements": "None of these values has been checked against measurements.", "atoms_in_the_cell": {"Sb": 24, "Se": 30, "Te": 46}, "density_g_per_cm3": 5.356, "youngs_modulus_gpa": null, "mean_coordination": 2.26, "mean_bond_length_angstrom": 2.717, "formation_energy_ev_per_atom": -0.025, "static_dielectric_constant": 25.022, "refractive_index": 3.764, "tauc_gap_ev": 0.94, "bulk_modulus_gpa": null, "shear_modulus_gpa": null, "electronic_dielectric_constant": 13.376, "hse06_gap_between_levels_at_gamma_ev": 1.013, "failures": [], "structure_relaxed_by_dft": {"cubic_cell_side_angstrom": 15.125, "positions_angstrom": {"Sb": [[13.374, 0.88, 2.738], [10.269, 14.333, 4.757], [10.505, 5.089, 4.77], [13.56, 5.971, 12.574], [14.824, 11.424, 2.338], [5.209, 6.448, 4.195], [11.521, 10.602, 3.892], [2.12, 4.653, 12.81], [13.632, 0.717, 8.362], [6.079, 2.63, 5.199], [4.083, 4.046, 1.569], [7.685, 8.823, 9.341], [8.956, 11.425, 14.57], [12.222, 12.102, 7.362], [13.764, 11.118, 13.97], [9.197, 12.343, 10.386], [0.522, 4.157, 9.248], [9.698, 5.128, 12.874], [11.002, 0.935, 14.232], [11.365, 7.429, 7.524], [8.45, 4.831, 8.552], [2.817, 2.716, 6.558], [4.285, 2.256, 10.165], [11.746, 4.647, 1.242]], "Se": [[9.575, 12.649, 1.753], [15.091, 9.555, 0.61], [12.902, 12.446, 0.897], [11.44, 11.223, 9.695], [11.958, 6.54, 14.591], [1.765, 3.214, 0.665], [14.034, 0.692, 5.703], [2.048, 1.591, 8.864], [10.227, 10.899, 6.136], [12.727, 3.01, 8.734], [3.272, 4.68, 3.962], [1.218, 4.697, 6.773], [10.882, 1.346, 3.459], [7.169, 4.724, 4.109], [5.149, 3.768, 7.393], [10.406, 6.079, 9.659], [0.359, 12.783, 8.097], [8.818, 1.335, 11.233], [6.412, 11.692, 14.965], [4.36, 5.864, 13.517], [2.743, 5.211, 10.31], [8.503, 10.098, 11.52], [12.51, 13.024, 4.299], [11.102, 6.68, 2.779], [9.181, 6.905, 6.091], [11.644, 9.666, 13.469], [4.202, 14.736, 7.32], [12.619, 5.605, 6.212], [0.675, 6.686, 13.589], [8.084, 1.407, 6.26]], "Te": [[6.296, 6.774, 10.716], [0.098, 7.638, 4.413], [2.61, 8.737, 10.468], [7.315, 12.442, 2.979], [5.484, 10.565, 9.021], [5.584, 14.914, 9.488], [7.049, 0.699, 1.931], [3.748, 6.699, 0.702], [10.071, 2.798, 7.367], [14.584, 3.245, 3.82], [11.527, 13.442, 13.04], [7.677, 3.606, 11.201], [5.355, 10.253, 13.096], [10.943, 14.665, 7.681], [1.249, 8.337, 8.124], [2.555, 12.899, 9.527], [13.398, 13.908, 11.022], [13.534, 9.448, 5.62], [3.559, 1.499, 12.855], [13.438, 1.843, 0.071], [12.821, 8.47, 11.458], [7.757, 7.243, 13.15], [3.923, 13.519, 3.573], [11.488, 2.127, 11.695], [1.268, 15.022, 4.985], [0.377, 0.191, 12.052], [1.471, 13.538, 1.428], [7.435, 0.681, 14.183], [4.721, 6.955, 6.904], [5.919, 13.777, 5.552], [3.038, 10.012, 14.553], [14.265, 6.823, 9.154], [7.673, 9.89, 4.076], [7.005, 8.409, 1.854], [7.604, 12.082, 8.006], [4.332, 0.748, 2.054], [2.4, 9.034, 3.793], [14.396, 2.815, 12.165], [9.149, 3.827, 0.192], [1.021, 12.351, 5.723], [5.232, 14.442, 13.372], [1.278, 11.073, 11.128], [3.826, 9.559, 6.195], [9.345, 8.746, 0.431], [1.864, 12.515, 13.973], [0.084, 4.87, 1.659]]}}, "notes_on_the_results": {"why_null": "Values of youngs_modulus_gpa, bulk_modulus_gpa and shear_modulus_gpa that aren't known to be sound are left out."}, "run_times": ["melt and quench on a learned NEP in LAMMPS, and an anneal on PET-MAD-S 1.6, of which only 4 hot melts are used here, 6 runs (100 atoms): 999 to 1,128 s each on 4 vCPUs (AMD EPYC).", "r²SCAN+rVV10 dynamics in the DFT code, for one of a quench's four stages, 16 runs (100 atoms): 173 to 296 s each on one H100.", "r²SCAN+rVV10 relaxation, 4 runs (100 atoms): 97 to 523 s each on 8 vCPUs (AMD EPYC).", "r²SCAN optical spectrum and HSE06 levels in the DFT code, 4 runs (100 atoms): 253 to 386 s each on 16 vCPUs (Intel Xeon).", "r²SCAN+rVV10 elastic constants in the DFT code, with the ions' moves proposed by the learned potential PET-MAD-S 1.6, 4 runs (100 atoms): 211 to 320 s each on 16 vCPUs (AMD EPYC, Intel Xeon).", "r²SCAN response to a field in the DFT code, 3 runs (100 atoms): 24 to 35 s each on one H100.", "r²SCAN+rVV10 force constants in the DFT code, along moves proposed by the learned potential PET-MAD-S 1.6, 3 runs (100 atoms): 135 to 236 s each on 16 vCPUs (AMD EPYC, Intel Xeon)."]}